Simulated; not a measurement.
{"formula": "Y2Pd", "space_group": "Pnma", "property": "surface energy and work function", "of": {"face": "(0 0 1)", "termination": "Y, with YPd at 0.71 Å beneath it as cut"}, "method": {"name": "r²SCAN on a slab", "program": "dft", "known_error": "In our r²SCAN tests, work functions were 0.2 eV too low on average and up to 0.7 (37 faces of 16 crystals), and five elements' mean surface energies within 21% of measurement; compounds' are untested."}, "notes": ["The surface stress is rough: in our test on one face of a metal, it went from 0.8 to 1.9 N/m with the mesh and the thickness.", "The cut breaks 11.4 Y–Y (3.46 Å) and 5.7 Y–Pd (2.92 Å) bonds per nm², for the two new faces together.", "The slab is bare and stoichiometric. A learned potential (PET-OMat) chose its cut and starting positions, from which r²SCAN relaxed it. A reconstruction may have been missed, and no other thickness was tried."], "caution": "The crystal's structure or ground state is in some doubt; see the notes after the results.", "values": {"surface_energy_J_per_m2": 1.06, "work_function_eV": 2.76, "tensile_surface_stress_averaged_over_directions_N_per_m": 1.0, "outer_atoms_move_out_from_slab_middle_A": {"Y": -0.04}}, "structure": {"cell": {"a": 7.106, "b": 4.921, "c": 8.758}, "sites": [["Y", "4c", 0.0147, 0.25, 0.1689], ["Y", "4c", 0.1428, 0.25, 0.5837], ["Pd", "4c", 0.2408, 0.25, 0.9079]], "relaxed_in": "r²SCAN", "starting_structure": "a calculated one from the Open Quantum Materials Database", "slab": {"atoms": 24, "thickness_A": 17.5, "surface_cell": {"a": 4.92, "b": 7.11, "gamma": 90.0}}}, "ground_state": {"method": "r²SCAN", "program": "dft", "energy_above_hull_meV_per_atom": 5, "magnetic_order": "none"}, "notes_on_the_results": {"notes": ["The remaining notes are on the crystal's structure and ground state.", "Learned potentials relaxed some other structures of this formula and put them higher, and DFT didn't calculate them, so one may still be lower."]}, "run_times": {"this_property": ["The learned potential PET-OMat, first guess at the structure, which DFT may not use (12 atoms): 9 s on 4 vCPUs (AMD EPYC).", "The learned potential PET-OMat, screening and relaxations of candidate slabs, 3 runs (at most 112 atoms): from 42 s (1 face) to 4.0 min (13 faces) on 16 vCPUs, summing to 5.4 min.", "r²SCAN relaxation in a fixed cell, 5 runs (cell with vacuum): from 27 s (24 atoms, 40 k-points, 5 steps) to 3.1 min (48 atoms, 20 k-points, 6 steps) on 16 vCPUs, summing to 6.2 min.", "r²SCAN single point, 9 runs: from 20 s (24 atoms, 77 k-points, cell with vacuum) to 2.1 min (48 atoms, 42 k-points, cell with vacuum) on 16 vCPUs, summing to 7.8 min.", "Together these used 5.2 vCPU-hours.", "These runs were for 5 cuts of its faces together."]}}